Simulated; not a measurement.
{"material": "A free film of tetragonal (P4₂/nmc) HfO2 with (001) faces, 4 layers of cations thick, with its lattice free, bare", "series": ["A free film of tetragonal (P4₂/nmc) HfO2 with (001) faces, 4 layers of cations thick, bare. What changes is the strain.", "A free film of tetragonal (P4₂/nmc) HfO2 with (001) faces, with its lattice free, bare. What changes is the thickness.", "A free film of HfO2 with faces that come from the fluorite cube's {100}, 4 layers of cations thick, with its lattice free, bare. What changes is the phase and its face.", "A free film of a compound in the phase tetragonal (P4₂/nmc) with (001) faces, 4 layers of cations thick, with its lattice free, bare. What changes is the compound."], "method": "Plane-wave PAW DFT in VASP 6.6.1, with static nuclei and a 600 eV cutoff, on a neutral periodic film of Hf8O16 with 14 Å of vacuum and a dipole correction. It was cut from the crystal's r²SCAN+rVV10 structure (indexed on a cell of 3.565, 3.565 and 5.157 Å at 90.0°, 90.0° and 90.0°), with a face of 5.042 × 5.042 Å at 90.0°. Energies are on a 2×2 k-mesh that is shifted off Γ. Levels are on a 2×2 one with Γ, which can miss a band's edge, and so are HSE06's energies, as differences from r²SCAN+rVV10's. One-shot HSE06 is HSE06's energy and levels on r²SCAN+rVV10's orbitals, without self-consistency. There is no vibrational energy, substrate or electrode. It began as the film that was found at that lattice with the help of the learned potential PET-MAD, whose search is in its own record, and r²SCAN+rVV10 then relaxed its atoms and its face's cell, with steps from PET-MAD. Areas are those before that, and its bonds are compared with the crystal's with that strain undone. That ended out of its phase, so it also freed 1 other form from that lattice. This one ended lowest, and came from another start than the first. The energy gained by freeing the lattice counts from the lower of that start and the first. Every atom was free, with no symmetry. The other functionals' values are single points on that structure and on its crystal's. By our own marks, a film keeps its phase if at most a twentieth of its middle layers' bonds break, as few are new, and as vectors they lie within 0.3 Å of the crystal's on average, and keep 40% of the differences between their lengths. A bond that moves by over 1.2 Å counts as broken.", "known_errors": ["r²SCAN+rVV10's bare surface energies, as means over Wulff shapes, against 17 measured on oxides, nearly all by calorimetry on powders: 28% off on average (our mark is 25%), and 7 are too large in size; the changes between them are 79% off (mark 50%), and 37 of 49 go the right way. This missed our marks. The measurements disagree too: monoclinic ZrO2 has 3.45 J/m² by its heat of solution (Radha et al., 2009), and 1.93 by that of adsorbing water (Drazin and Castro, 2015).", "r²SCAN+rVV10's shifts of the outer atoms, against 18 from diffraction on TiO2, Al2O3, MgO and ZnO: 64% off on average (our mark is 40%), and 12 are too large in size; 16 of 18 have the right sign. This missed our marks.", "The crystals' ionisation energies in HSE06, one-shot or self-consistent, against 9 from photoemission on oxides and GaN: 7% off on average (our mark is 10%), and 3 are too large in size; the changes between them are 71% off (mark 50%), and 24 of 27 go the right way. This missed our marks.", "A search with twice the effort, from another seed, found a lower form, by over 0.02 J/m², in 0 of 40 bare films that keep their phase. The largest gain was 0.00 J/m², or 0% of their mean surface energy.", "The records give the forms so found, but a film with no such start may have missed as much.", "In PBEsol, Quantum ESPRESSO's energies for each area differ from VASP's by 1.1% on average, in 82 of our bare films.", "On average over the 348 of our bare HfO2 films that had both, one-shot HSE06 differs from self-consistent HSE06 by 0.3% in the energy for each area, +0.05 eV (+0.6%) in the ionisation energy and +0.13 eV (+2.5%) in the gap.", "Another code, our DFT code, with its own PAW files, puts the polar, antipolar and tetragonal crystals' r²SCAN+rVV10 energies over the monoclinic's within 2.1 meV per cation of VASP's, and within 3.5%."], "doubts": ["Some of these results are doubtful; see the notes after them."], "thickness_at_the_crystal's_density_nm": 1.03, "energies": {"about": "The film's energy over that of its crystal, for the area of its two faces, so it's their mean.", "excess_energy_J_per_m2": {"r²SCAN+rVV10": 1.132, "r²SCAN": 0.837, "PBEsol": 0.791, "LDA": 1.085, "one-shot HSE06": 0.655, "HSE06": 0.654, "spread_as_percent_of_the_main_value": 42}, "the_compound's_usual_phase": "monoclinic (P2₁/c)", "the_film's_energy_over_that_phase's_crystal_meV_per_cation": {"r²SCAN+rVV10": 576.7, "r²SCAN": 479.4, "PBEsol": 448.6, "LDA": 545.0, "one-shot HSE06": 415.2, "HSE06": 414.1}, "its_own_crystal's_part_of_that_meV_per_cation": {"r²SCAN+rVV10": 127.8, "r²SCAN": 147.5, "PBEsol": 134.8, "LDA": 114.6, "one-shot HSE06": 155.5, "HSE06": 154.7}}, "r²SCAN+rVV10_stress": {"principal_strains_percent": [8.62, -6.78], "energy_gained_by_freeing_the_lattice_meV_per_cation": 214.1}, "levels_eV": {"the_top's_vacuum_over_the_bottom's": {"r²SCAN+rVV10": 0.0, "r²SCAN": 0.0, "PBEsol": 0.0, "LDA": 0.0, "HSE06": 0.0}, "about_the_edges": "Against the vacuum beside each face. The film's own edges are its last filled and first empty levels, wherever in the film they lie.", "the_film's_own_edges": {"r²SCAN+rVV10": {"top": {"ionisation_energy": 8.52, "electron_affinity": 3.34}, "bottom": {"ionisation_energy": 8.52, "electron_affinity": 3.34}, "gap": 5.18}, "one-shot HSE06": {"top": {"ionisation_energy": 9.3, "electron_affinity": 2.82}, "bottom": {"ionisation_energy": 9.3, "electron_affinity": 2.82}, "gap": 6.48}, "HSE06": {"top": {"ionisation_energy": 9.29, "electron_affinity": 2.93}, "bottom": {"ionisation_energy": 9.29, "electron_affinity": 2.93}, "gap": 6.36}}}, "r²SCAN+rVV10_structure": {"about": "Coordinations are Hoppe's effective ones, with their weighted bond lengths. An anion's charge is Bader's, with its hydrogens'. A face's anions are those down to 1.2 Å under its outer layer of cations.", "space_group_within_0.05_A": "P2_1/m", "its_cut_leaves_two_like_faces": true, "the_crystal": {"coordination": 6.8, "bond_A": 2.143, "bader_charge_e": 2.67, "anions": ["8 O on 4 cations at 2.21 Å, -1.33 e"]}, "layers_of_cations_from_the_top": {"coordination": [5.1, 6.3, 6.3, 5.1], "bond_A": [2.06, 2.102, 2.102, 2.06], "bader_charge_e": [2.6, 2.63, 2.63, 2.6]}, "spacings_between_them_A": [2.407, 2.866, 2.407], "their_changes_from_the_crystal's_percent": [-6.7, 11.2, -6.7], "each_face's_anions_and_any_foreign_ones_inside": {"top": ["2 O on 2 cations at 1.97 Å, -1.23 e", "2 O on 4 cations at 2.21 Å, -1.36 e"], "bottom": ["2 O on 2 cations at 1.97 Å, -1.23 e", "2 O on 4 cations at 2.21 Å, -1.36 e"]}, "cell_A": [[5.088, -0.388, 0.0], [-0.388, 5.089, 0.0], [0.0, 0.0, 23.8]], "fractional_positions": {"O": "0.6662 0.8354 0.7056; 0.1662 0.3354 0.7056; 0.1665 0.8349 0.6285; 0.6665 0.3349 0.6285; 0.6689 0.8324 0.5938; 0.1689 0.3324 0.5938; 0.2303 0.7708 0.5177; 0.7302 0.2708 0.5177; 0.7697 0.7311 0.4823; 0.2696 0.2312 0.4823; 0.3310 0.6694 0.4062; 0.8310 0.1694 0.4062; 0.8334 0.6669 0.3715; 0.3335 0.1670 0.3715; 0.3337 0.6664 0.2944; 0.8338 0.1664 0.2944", "Hf": "0.9165 0.0851 0.6613; 0.4165 0.5851 0.6613; 0.4144 0.0866 0.5602; 0.9144 0.5866 0.5602; 0.0856 0.9152 0.4398; 0.5856 0.4152 0.4398; 0.0834 0.4167 0.3387; 0.5834 0.9167 0.3387"}}, "notes_on_the_results": {"doubts": ["This film has left the phase that it was cut from, so its values are those of the lowest form that was found, and its energy for each area isn't that phase's surface energy. "]}, "run_times": ["a crystal's r²SCAN+rVV10 relaxation in VASP, with steps from PET-MAD, 6 runs (12 atoms): 264 to 519 s each on 8 vCPUs (AMD EPYC).", "a search of the faces with the learned potential PET-MAD, 2 runs (24 atoms): 126 to 367 s each on 16 vCPUs (Intel Xeon).", "a film's r²SCAN+rVV10 relaxation in VASP, with steps from PET-MAD, 5 runs (24 atoms): 234 to 1,458 s each on 16 vCPUs (AMD EPYC, Intel Xeon).", "relaxations with the learned potential PET-MAD (24 atoms): 51 s on 8 vCPUs (AMD EPYC).", "a film's single points in VASP, in r²SCAN+rVV10, r²SCAN, PBEsol and the LDA, with Bader's charges by critic2 (24 atoms): 248 s on 16 vCPUs (AMD EPYC).", "a film's one-shot HSE06 single point in VASP, after one in r²SCAN+rVV10 (24 atoms): 143 s on 16 vCPUs (Intel Xeon).", "a film's HSE06 single point in VASP, after one in r²SCAN+rVV10 (24 atoms): 882 s on 16 vCPUs (AMD EPYC).", "a crystal's single points in VASP, in r²SCAN+rVV10, r²SCAN, PBEsol and the LDA, with Bader's charges by critic2, 2 runs (12 atoms): 239 to 288 s each on 8 vCPUs (AMD EPYC).", "a crystal's one-shot HSE06 single point in VASP, after one in r²SCAN+rVV10, 3 runs (12 atoms): 135 to 173 s each on 8 vCPUs (AMD EPYC).", "a crystal's HSE06 single point in VASP, after one in r²SCAN+rVV10 (12 atoms): 555 s on 16 vCPUs (AMD EPYC).", "a crystal's HSE06 single point in VASP, after one in r²SCAN+rVV10, 2 runs (12 atoms): 583 to 947 s each on 32 vCPUs (AMD EPYC).", "a crystal's r²SCAN+rVV10 relaxation in VASP, with steps from PET-MAD, 3 runs (12 to 24 atoms): 415 to 482 s each on 16 vCPUs (AMD EPYC).", "a crystal's single points in VASP, in r²SCAN+rVV10, r²SCAN, PBEsol and the LDA, with Bader's charges by critic2 (12 atoms): 176 s on 16 vCPUs (AMD EPYC)."]}